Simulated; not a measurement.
{"formula": "Ba3Pt4In2Ga2", "space_group": "P-3m1", "property": "plasma frequency and Fermi velocity", "method": {"name": "r²SCAN", "program": "The DFT code and BoltzTraP2 26.3.1", "known_error": "In our tests on 28 metals, its plasma frequencies missed the measured ones by 13% in the median and were mostly too high, most of all in the magnets Fe and FeSn, at 1.7 and 2.6 times the measured."}, "notes": ["BoltzTraP2 interpolated the bands from 635 irreducible k-points. The sums over the Fermi surface are at 300 K, without spin–orbit coupling. The plasma frequency is Drude's, unscreened. All electrons are taken to have one mean free path λ, which isn't calculated. Correlations that make electrons heavier are left out."], "structure": {"cell": {"a": 4.464, "c": 17.099}, "sites": [["Ba", "1a", 0, 0, 0], ["Ba", "2c", 0, 0, 0.2775], ["Pt", "2d", "1/3", "2/3", 0.1364], ["Pt", "2d", "1/3", "2/3", 0.6007], ["In", "2d", "1/3", "2/3", 0.4396], ["Ga", "2d", "1/3", "2/3", 0.8616]], "relaxed_in": "r²SCAN", "starting_structure": "a calculated one from the Alexandria database"}, "values": {"plasma_frequency_eV": 4.05, "rms_fermi_velocity_1e5_m_per_s": 5.76, "resistivity_times_mean_free_path_1e-16_ohm_m2": 19.0, "lowest_plasma_frequency_eV": 3.26, "highest_plasma_frequency_eV": 4.39, "resistivity_times_mean_free_path_along_best_axis_1e-16_ohm_m2": 15.7, "resistivity_times_mean_free_path_along_worst_axis_1e-16_ohm_m2": 32.4}, "ground_state": {"method": "r²SCAN", "program": "dft", "energy_above_hull_meV_per_atom": 116, "magnetic_order": "none"}, "notes_on_the_results": {"notes": ["The plasma frequency is 4.39 eV in the ab plane and 3.26 along c, with a root mean square of 4.05. On their own k-mesh, these sums have 0.51 states per eV and atom at the Fermi level.", "The resistivity times λ is 15.7 × 10⁻¹⁶ Ω m² in the ab plane and 32.4 along c, with a harmonic mean of 19.0."]}, "run_times": {"this_property": ["r²SCAN single point with band energies, 7 runs (11 atoms, 225 k-points): from 9 s (bands at 38 k-points) to 35 s (bands at 216 k-points) on 16 vCPUs, summing to 2.8 min.", "BoltzTraP2, band interpolation and Boltzmann transport, 4 runs (11 atoms, 8 bands): from 6 s (216 irreducible k-points) to 9 s (635 irreducible k-points) on 4 vCPUs (AMD EPYC), summing to 29 s.", "Together these used 47 vCPU-minutes."]}}